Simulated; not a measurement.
{"formula": "C14H14BrNO5", "space_group": "P2_1", "property": "point defect", "of": {"defect": "Cl on O's site", "site": ["O", "2a", 0.4641, 0.913, 0.177]}, "method": {"name": "r²SCAN+rVV10 supercell at one k-point, searched from several starting structures in PBEsol, corrected for its size, and set against HSE06's band edges", "program": "VASP 6.6.1, with our DFT code for the band edges and the permittivity, and pydefect 0.10.1 for the correction"}, "notes": ["Charges from +1 to −1 were calculated, in a supercell of 140 atoms whose images lie 11.1 Å apart. There, at one mean-value k-point, away from Γ, VASP relaxed twelve defect structures with PBEsol, and then, with r²SCAN+rVV10, the best at each charge that the defect held. A relaxation stops, often at its first step in the second functional, once it is predicted to gain under 4 meV more in the first or 8 meV in the second, and that gain is counted. One that runs out of steps may have up to 50 meV left. The size correction (after Kumagai and Oba) uses a static permittivity of 2.8 to 3.6 by axis. Of three sites it is on the one that is lowest at a charge of +1, by 0.51 and 0.69 eV in PBEsol. Its other charges were started only there, and on another site its levels may differ. Of the five sites that O has, only three were calculated.", "Only the nearest neighbours are listed, so longer bonds may be left out."], "caution": "Some of these results are doubtful; see the notes after them.", "values": {"stable_charges": null, "transition_levels": null, "formation_energy_with_fermi_level_at_valence_band_top_eV": null, "formation_energy_with_fermi_level_in_mid_gap_eV": null}, "structure": {"cell": {"a": 9.898, "b": 6.979, "c": 11.004, "beta": 116.38}, "sites": [["C", "2a", 0.0278, 0.0076, 0.2161], ["C", "2a", 0.0193, 0.5814, 0.5938], ["C", "2a", 0.0477, 0.5, 0.0549], ["C", "2a", 0.1031, 0.9866, 0.0381], ["C", "2a", 0.1238, 0.5135, 0.8762], ["C", "2a", 0.1411, 0.9925, 0.1754], ["C", "2a", 0.1611, 0.513, 0.0141], ["C", "2a", 0.1722, 0.6537, 0.6938], ["C", "2a", 0.2383, 0.5276, 0.8217], ["C", "2a", 0.2776, 0.3315, 0.7823], ["C", "2a", 0.2804, 0.6722, 0.6302], ["C", "2a", 0.326, 0.4769, 0.5997], ["C", "2a", 0.3957, 0.3448, 0.7239], ["C", "2a", 0.4278, 0.1506, 0.6805], ["H", "2a", 0.1506, 0.7959, 0.7241], ["H", "2a", 0.1904, 0.9706, 0.0053], ["H", "2a", 0.1776, 0.2586, 0.7071], ["H", "2a", 0.2286, 0.7579, 0.5379], ["H", "2a", 0.2581, 0.9839, 0.2498], ["H", "2a", 0.2276, 0.4038, 0.5221], ["H", "2a", 0.278, 0.5251, 0.0879], ["H", "2a", 0.3403, 0.596, 0.8974], ["H", "2a", 0.3243, 0.0851, 0.6056], ["H", "2a", 0.3797, 0.7506, 0.7015], ["H", "2a", 0.4086, 0.4915, 0.5594], ["H", "2a", 0.4733, 0.0349, 0.1388], ["H", "2a", 0.48, 0.054, 0.7668], ["H", "2a", 0.5063, 0.1707, 0.6364], ["O", "2a", 0.0289, 0.0838, 0.5281], ["O", "2a", 0.0733, 0.0118, 0.3549], ["O", "2a", 0.3116, 0.0267, 0.8759], ["O", "2a", 0.4143, 0.2624, 0.0141], ["O", "2a", 0.4641, 0.913, 0.177], ["N", "2a", 0.3374, 0.1973, 0.8999], ["Br", "2a", 0.0993, 0.5059, 0.2432]], "relaxed_in": "r²SCAN+rVV10", "starting_structure": "a measured one from the Crystallography Open Database"}, "ground_state": {"method": "r²SCAN+rVV10", "program": "our DFT code", "energy_above_hull_meV_per_atom": 320, "magnetic_order": "none"}, "notes_on_the_results": {"notes": ["The band edges are HSE06's, by our DFT code, 2.9 eV apart. Aligned by the mean electrostatic potential, HSE06's valence-band top lies 0.37 eV below r²SCAN+rVV10's, and its conduction-band bottom 0.57 eV above r²SCAN+rVV10's, whose gap is 1.98 eV with the supercell's settings. Unless it is said below, a deep level stays put while those edges move, so its depth changes by that edge's shift.", "The defect's levels aren't settled, since at a charge of −1 a run didn't finish or didn't settle.", "The study goes on without counting those runs of the defect, so none of the numbers below is settled. As the Fermi level rises through the gap, the defect's charge goes from +1 to 0. (+1/0) lies 0.46 eV above the valence-band top and 2.47 eV below the conduction-band bottom. A missing state could only deepen the donor level.", "At a charge of +1, it has 1 C at 1.86 Å and 1 H at 1.93 Å, where O had 1 H at 0.97 Å and 1 C at 1.41 Å, and one H atom has moved 1.1 Å away from the defect's site. At a charge of 0, with one unpaired electron and 84% of the atoms' spin on one N and one O, it has 1 C at 1.83 Å and 1 H at 2.17 Å, where O had 1 H at 0.97 Å and 1 C at 1.41 Å, and one H atom has moved 1.1 Å away from the defect's site.", "Formation energy, not settled: 1.31 eV with the Fermi level in mid-gap (0.85 eV at the valence-band top and 1.31 eV at the conduction-band bottom), with chemical potentials, counted from the elements at 0 K, of −1.72 eV for Cl and −2.46 eV for O, in equilibrium with Br₂ gas at 1000 K and 1 bar, N₂ gas at 1000 K and 1 bar, solid H₂O from the Materials Project, solid NH₄Br from the Materials Project and solid NH₄Cl from the Materials Project. By these energies the crystal can't form from Br₂, H₂, N₂ and O₂ at 1000 K and 1 bar (−1.08 eV for Br, −0.71 eV for H, −1.03 eV for N and −1.10 eV for O), so, of the growths that its competing phases allow, the one that needs the least of those gases is taken, whether or not it is the best. These energies put the crystal 320 meV per atom above its competing phases of other formulas, so it is taken as level with them, which narrows the chemical potentials' range or fixes them.", "At a charge of +1 the defect can capture an electron from the conduction-band bottom, which frees 2.47 eV. Its luminescence isn't settled, since its levels aren't, so these numbers are only for information. The atoms then move, by 3.6 amu^½ Å in mass-weighted distance, and give 0.66 eV to phonons, so the emission peaks at 1.81 eV. Of that relaxation, 0.07 eV is the correction for the cell's size, mostly for the ions' polarisation beyond it. The motion and its forces are only those within the cell. By the forces that set off that motion, the phonons' mean energy is 131 meV, and so the Huang–Rhys factor is 5.0. That makes the band 0.69 eV wide at half its height in the cold, and 0.70 eV at 300 K. The two states' parabolas cross 1.2 eV up, which is the classical barrier to capture without light. Any error in HSE06's gap passes into these energies.", "At a charge of −1 at least one starting structure didn't settle, or rearranged the whole cell, and is left out.", "The remaining notes are on the crystal's structure and ground state.", "In our tests on crystals of molecules, so narrow a gap in r²SCAN+rVV10 was typically 25 to 40% narrower than HSE06's, which may itself be too narrow."], "on_the_method": {"known_error": "Twenty donors' levels were 0.15 eV from measured ones on average, but the seven deeper than 0.1 eV were 0.4 off and the worst 1.4; formation energies were 0.5 eV off for Schottky and Frenkel pairs, nearly all in halides, and a like calculation of neutral oxygen vacancies was 0.8 eV off."}}, "run_times": {"this_property": ["Our DFT code, r²SCAN single point, 2 runs (70 atoms): 9 s (18 k-points) and 46 s (60 k-points) on 16 vCPUs.", "Our DFT code, r²SCAN single point with band energies, 3 runs (70 atoms): from 22 s (45 k-points, bands at 4 k-points) to 40 s (18 k-points, bands at 23 k-points) on 16 vCPUs, summing to 92 s.", "Our DFT code, HSE06 single point with band energies (70 atoms, 18 k-points, bands at 2 k-points): 4.7 min on 32 vCPUs (Intel Xeon).", "Our DFT code, r²SCAN DFPT Γ-point phonons, permittivity and Born charges with their ground state (70 atoms, 24 k-points, further k-points of its own for the field's response): 4.3 min on 16 vCPUs (AMD EPYC).", "pydefect, finite-size charge corrections, 10 runs: 2 to 3 s each on 4 vCPUs, summing to 22 s.", "Its runs, timed or not, include those on the perfect crystal, and any on an element, but not those behind its hull of competing phases."]}}